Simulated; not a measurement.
{"formula": "Ba3Mn2S7", "space_group": "I4/mmm", "property": "magnetocrystalline anisotropy and orbital moments", "method": {"name": "r²SCAN with spin–orbit coupling, in the projected form, by second variation, summed by tetrahedra", "program": "dft", "known_error": "On 20 ferromagnetic metals in our tests, given their measured structures and orders, it had the measured easy direction for 16 and the anisotropy constant within a factor of two for 10, but another order can reverse its sign. r²SCAN has no unique form for spins that can tilt. On 60 random magnets with small cells, in the DFT code but with smearing, older PAW data and coarser k-meshes, the spin–orbit part in its multicollinear form, which we trust less, differed from the projected form's by a median of 21%, and had the other sign for 6. In the projected form, second variation came within 10% of self-consistent runs for 56 of the 58 of those that had both."}, "notes": ["These values belong to the calculated collinear order, which may well not be the real one, and another order would have others.", "The anisotropy is for 0 K, and includes the dipolar energy. We haven't tested the orbital moments against measurements.", "An element's sites are numbered as they come in the structure.", "The remaining notes are on the crystal's structure and ground state.", "Without a U, r²SCAN can turn an insulating sulfide or selenide with moments into a metal, as r²SCAN did GaV₄S₈ in our tests, though most such metals had no gap in HSE06 either.", "r²SCAN can give a metal moments that are too large, or that the real one lacks, and can choose the wrong order."], "caution": "The crystal's structure or ground state is in some doubt; see the notes after the results.", "values": {"anisotropy_constant_MJ_per_m3": -0.31, "anisotropy_energy_meV_per_magnetic_atom": -0.27, "easy_plane_at_right_angles_to": "c", "direction_is_clear_of_the_k_point_error": true, "field_that_turns_it_out_of_the_plane_T": 3.0, "spin_magnetisation_T": 0.26, "orbital_moments_μB": {"spins along c": {"Mn": 0.006, "S1": 0.015, "S2": 0.003, "S3": 0.004}, "spins along a": {"Mn": 0.004, "S1": 0.008, "S2": 0.003, "S3": 0.006}}}, "structure": {"cell": {"a": 4.768, "c": 24.994}, "sites": [["Ba", "2a", 0, 0, 0], ["Ba", "4e", 0, 0, 0.1793], ["Mn", "4e", 0, 0, 0.3991], ["S", "2b", 0, 0, 0.5], ["S", "4e", 0, 0, 0.3059], ["S", "8g", 0, 0.5, 0.0916]], "relaxed_in": "r²SCAN", "starting_structure": "a calculated one from the Alexandria database"}, "ground_state": {"method": "r²SCAN", "program": "dft", "energy_above_hull_meV_per_atom": 80, "magnetic_order": "ferromagnetic", "kind_of_order_is_decided_in_this_method": false}, "notes_on_the_results": {"notes": ["Spin–orbit coupling is added to the collinear state by second variation. In r²SCAN the spin moments within atomic spheres are Mn 3.46, S1 −0.35, S2 −0.06, S3 −0.13 μB. The magnetic atoms are taken to be those of Mn.", "The spins lie in the plane at right angles to c. Along c they cost 0.275 meV per magnetic atom more, so K = −0.310 MJ/m³, to within about 0.052 from the k-points and how they are summed.", "In meV per magnetic atom, the energy along a less that along c is made of −0.166 from spin–orbit coupling in second variation with smearing, −0.093 from removing the smearing and −0.016 from the dipolar fields between the atoms (without a sample's shape). Half the change in each element's spin–orbit energy is Ba −0.020, Mn −0.071, S −0.064. That splits what two elements cause together equally between them, and would add up to the first part if second order were exact. The shares leave out what removing the smearing adds, so they are at best a rough guide to which element causes the anisotropy.", "Orbital moments are means over a site's atoms, projected on orthogonalised (Löwdin) atomic orbitals, in second variation, and positive where parallel to the atom's spin.", "As a magnet it has no easy axis, and so no magnetic hardness.", "The dipolar part is summed over the spin density of the run without spin–orbit coupling. It leaves out each atom's field on itself, taking an atom to be all the points that lie nearest to it.", "In its projected form, r²SCAN sees the spin density only along the direction that is being tested, so a tilt of the spins away from that direction has no exchange field.", "The finest k-mesh has 1,152 points. The directions' energies are summed on it by tetrahedra, which have no smearing but converge more slowly with the k-mesh. The density, the spin and orbital moments and the elements' shares have a Gaussian smearing of 0.1 eV. The PAW data and the cutoff, of 528 eV, are the defaults of the DFT code.", "The remaining notes are on the crystal's structure and ground state.", "The magnetic order is undecided, since the lowest states are too close to rank with confidence."]}, "run_times": {"this_property": ["r²SCAN single point (12 atoms, 144 k-points, spin-polarised): 42 s on 4 vCPUs (Intel Xeon).", "NumPy and SciPy, dipolar sum over the spin density: 16 s on 4 vCPUs (Intel Xeon).", "r²SCAN single point with force-theorem magnetic anisotropy, continued from the converged state (12 atoms, 144 k-points, 1,152-point k-mesh for the non-self-consistent bands, spin-polarised): 6.9 min on 4 vCPUs (Intel Xeon).", "Together these used 32 vCPU-minutes."]}}